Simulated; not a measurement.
{"formula": "InSnVF6", "space_group": "P1", "property": "lattice thermal conductivity", "of": {"temperature_K": 600}, "method": {"name": "the phonons' Boltzmann equation with three-phonon, four-phonon and isotope scattering but none by spins, and wave-like tunnelling between branches, on forces from r²SCAN+U+rVV10", "program": "The DFT code, phono3py 4.13 and FourPhonon 1.3, with our own scripts for the force constants", "known_error": "In our tests near 300 K, some in PBEsol, crystals that were too anharmonic for this method or had imaginary modes came out at 0.3 to 4 times the measured value."}, "notes": ["The crystal is taken as perfectly ordered, and any mixing of its elements on one kind of site, as in a solid solution, would usually lower the conductivity, and greatly if their masses differ widely.", "The forces are those of the ferromagnetic state that was calculated, at 0 K. Heat that the spins carry is left out, and so is their scattering of phonons. That scattering would lower the lattice's part, above all where the spins are disordered. In our test at 300 K, MnF₂, MnO and MnTe, and NiO and Fe₂O₃ with a U, came out at 0.7 to 1.4 times their measured conductivities, but Cr₂O₃ at 3.4 times.", "An element's sites are numbered in the order in which the structure lists them.", "Wavevectors q are in the reciprocal axes of the conventional cell.", "The values leave out spin–orbit coupling.", "The remaining notes are on the crystal's structure and ground state.", "In our tests on five chlorides and bromides, the gap in r²SCAN with a U was up to 1.5 eV too narrow. We have tested no fluoride, whose gap may be several eV too narrow.", "r²SCAN+U+rVV10 can choose the wrong magnetic order, or give one to a crystal that really has none."], "caution": "Some of these results are doubtful; see the notes after them.", "values": {"conductivity_W_per_m_K": null}, "structure": {"cell": {"a": 4.821, "b": 5.713, "c": 5.623, "alpha": 114.36, "beta": 88.95, "gamma": 91.22}, "sites": [["In", "1a", 0, 0, 0], ["Sn", "1a", 0.4684, 0.331, 0.6518], ["V", "1a", 0.5683, 0.6702, 0.3449], ["F", "1a", 0.2888, 0.8154, 0.2246], ["F", "1a", 0.3854, 0.7736, 0.6814], ["F", "1a", 0.3785, 0.3293, 0.2545], ["F", "1a", 0.7585, 0.0163, 0.4694], ["F", "1a", 0.7595, 0.5447, 0.016], ["F", "1a", 0.808, 0.5083, 0.514]], "relaxed_in": "r²SCAN+U+rVV10 (U = 1 eV on V)", "starting_structure": "a calculated one from the Alexandria database"}, "ground_state": {"method": "r²SCAN+U+rVV10", "program": "dft", "energy_above_hull_meV_per_atom": 80, "magnetic_order": "ferromagnetic", "kind_of_order_is_decided_in_this_method": false}, "notes_on_the_results": {"notes": ["The conductivity isn't settled, since in displacements as large as thermal motion's at 600 K the cubic forces are 31.1% of the harmonic ones, and we trust force constants of the lattice at rest only up to 30%. The fitted force constants give no imaginary phonon.", "Its phonons' widths are on average 24.0% of their frequencies, counting none as over 100%, where we trust this perturbation theory only up to 8%. Without four-phonon scattering, whose calculated rates are unsure once they are so high, the mean width would be 14.0%. Much of the heat would pass by tunnelling between modes, which this method overestimates in a crystal of weakly bound layers, chains or molecules. The solution itself came to 0.67 W/(m K), as a mean over directions. That and the figures below may be far off, and count as no values. In our tests, crystals that were too anharmonic mostly came out at 0.4 to 0.9 times their measured conductivities, but CuI at 4 times. The force constants were fitted to the forces in 296 randomly displaced supercells, with Born charges found by perturbation theory with PBEsol+U, on the crystal as relaxed in that, with a U of 2.4 eV on V.", "By direction, the solution came to 0.51 W/(m K) along a, 0.80 along b and 0.77 along c, and its principal values are 0.50, 0.69 and 0.83. The lowest lies 5° from the normal to b and c. The lowest isn't settled, since much of it is tunnelling between modes, which this method overestimates across weakly bound layers or chains.", "The heat capacity is 2.55 MJ/(m³ K). In displacements as large as classical thermal motion's, the cubic forces are 31% of the harmonic ones. The strongest bonds set that figure, which says little of a loosely held atom. Over all the modes, most of which carry little heat, the phonons' widths are on average 24.0% of their frequencies, and would be 14.0% without four-phonon scattering. Four-phonon collisions make 34% of the scattering of those that carry the heat.", "Half of the heat is carried by phonons below 34 cm⁻¹, and nine tenths below 371, in a spectrum that reaches 589. Half is carried by free paths of over 1.7 nm, in modes that hold 1.1% of the heat capacity. Half is carried by phonons that are faster than 1.7 km/s, and half by those that live longer than 0.99 ps. These medians follow whichever modes still carry the heat, so more scattering can raise them.", "By frequency, in steps of 100 cm⁻¹ from zero, the shares of the heat are 78, 6, 5, 3, 4 and 6%. By branch, counted from the lowest at each wavevector, the first 6 carry 22, 24, 26, 2, 2 and 2%, and the other 21 together 24%.", "These are the 8 modes with the largest shares of the heat on this mesh of 1,089 wavevectors, each with its number of equivalent wavevectors, its frequency, speed and lifetime, and their joint share: branch 3 at q = (0, 1/9, 0), ×2, 26 cm⁻¹, 3.7 km/s, 4.2 ps, 2.9%; branch 3 at q = (0, 0, 1/11), ×2, 20 cm⁻¹, 3.4 km/s, 5.2 ps, 2.6%; branch 3 at q = (1/11, 0, 0), ×2, 15 cm⁻¹, 2.4 km/s, 7.8 ps, 2.3%; branch 3 at q = (0, 1/9, −1/11), ×2, 26 cm⁻¹, 3.6 km/s, 2.5 ps, 1.7%; branch 2 at q = (0, 1/9, −1/11), ×2, 15 cm⁻¹, 2.1 km/s, 6.9 ps, 1.6%; branch 3 at q = (1/11, −1/9, 0), ×2, 30 cm⁻¹, 3.1 km/s, 2.9 ps, 1.2%; branch 2 at q = (0, 0, 1/11), ×2, 10 cm⁻¹, 1.9 km/s, 6.9 ps, 1.2%; branch 2 at q = (1/11, 0, 0), ×2, 11 cm⁻¹, 1.8 km/s, 7.2 ps, 1.1%. The modes nearest Γ also stand for the longer waves that the mesh misses, so their shares, and those of the lowest frequencies, depend on the mesh. The four-phonon rates are sampled at random, so the lifetime and share of a mode that is scattered mostly that way can be far off.", "It would be 18% higher without four-phonon scattering, the same with one isotope of each element, and the same by relaxation times, which treat every collision as resisting the flow. Tunnelling between modes gives 71% of it, or 0.48 W/(m K), which is left out of the shares of the heat above. Our own correction for the longest sound waves, which phono3py's mesh samples poorly, gives 4% of the conductivity. In grains of 100 nm, whose walls scatter every phonon, it is 0.66 W/(m K), or 99% as much. That includes 0.48 W/(m K) of tunnelling, which was calculated again with the walls' scattering added to the modes' widths. Of the heat in those grains, tunnelling aside, half is carried below 36 cm⁻¹ and nine tenths below 392, and the lowest three branches carry 70%. Tunnelling isn't calculated again for the mean values without four-phonon scattering and with one isotope of each element, but is held at 0.48 W/(m K).", "By the fitted force constants, the lowest optical mode at Γ is 61 cm⁻¹, with 55% of its kinetic energy on In and 31% on F (11% on F1); and the lowest mode of the waves that double the cell, at q = (1/2, 0, 1/2), is 34 cm⁻¹, with 51% of its kinetic energy on In, 29% on Sn and 15% on F. Under 40 cm⁻¹ the fit can be off by tens of cm⁻¹, and can hide a weak instability. A mode can be low because its atoms are heavy, so these shares needn't show which atom is held most loosely.", "At 600 K its phonons are strongly damped. Heat then also shifts their frequencies, which is left out, and can change the value by a third or more.", "A separate calculation of its harmonic spectrum, by frozen waves, found no imaginary mode at its own wavevectors.", "The remaining notes are on the crystal's structure and ground state.", "The crystal's relaxation moved far from the starting structure.", "The magnetic order is undecided, since the lowest states are too close to rank with confidence.", "The gap depends on the order: in r²SCAN+U+rVV10 and on the same k-points, another state, with opposed spins and no net moment, has a gap that is 0.08 eV wider."]}, "run_times": {"this_property": ["Drawing of randomly displaced supercells: 2 s on 4 vCPUs (Intel Xeon).", "r²SCAN+U+rVV10 single point, 300 runs (spin-polarised): from 12 s (27 atoms, 18 k-points) to 89 s (36 atoms, 12 k-points) on 16 vCPUs, summing to 2.9 h.", "PBEsol+U single point, 4 runs (9 atoms, spin-polarised): from 11 s (36 k-points, light settings) to 16 s (64 k-points) on 4 vCPUs (AMD EPYC), summing to 53 s.", "PBEsol+U search for the lowest filling of the orbitals, 2 runs (9 atoms, 3×3×3 k-mesh, spin-polarised, light settings): 13 to 39 s each on 4 vCPUs (AMD EPYC).", "PBEsol+U relaxation, 3 runs (9 atoms, spin-polarised): from 11 s (64 k-points, 2 steps) to 24 s (64 k-points, 11 steps) on 16 vCPUs (AMD EPYC), summing to 55 s.", "PBEsol+U single point with band energies, 3 runs (9 atoms, 280 k-points, spin-polarised): from 16 s (bands at 15 k-points) to 25 s (bands at 205 k-points) on 16 vCPUs (AMD EPYC), summing to 60 s.", "PBEsol+U DFPT permittivity and Born charges with their ground state (9 atoms, 120 k-points, further k-points of its own for the field's response, spin-polarised): 90 s on 16 vCPUs (AMD EPYC).", "phono3py and FourPhonon, phonon Boltzmann transport with three-phonon scattering and randomly sampled four-phonon processes, after a fit of force constants to given forces (9 atoms, 1,089 three-phonon q-points): 29 min on 16 vCPUs (AMD EPYC).", "Together these used 56 vCPU-hours."]}}